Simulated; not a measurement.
{"formula": "Ag4Au2In3", "space_group": "P-1", "property": "orbital make-up of the electronic states", "method": {"name": "r²SCAN, with Löwdin's projections of the states", "program": "our DFT code", "known_error": "In our tests on 61 crystals, our DFT code and VASP agreed within 0.05 eV on a centre and 1 point on a share nine times in ten, but another choice of orbitals often changes a share by 10 to 60% of itself, and typically moves a centre by 0.1 eV, or by 0.3 for an early metal's d and 0.7 for a metal's p."}, "notes": ["Our DFT code projects the states on free atoms' orbitals, made orthogonal by Löwdin's method, and our own script averages over energy, so counts and shares are approximate.", "A shell's centre is the mean energy of the middle 80% of its filled states, over all its element's atoms, and its marks are the means around their 10% and 90% points. Its count includes its share of the bonds, so a formally empty shell has one too.", "Energies are from the Fermi level, and states are counted down to −12 eV, or −17 for In 5s and In 5p. A shell may have gaps between its marks, so its centre is a mean and needn't be a level. Weight in a distant band can pull a mark far out, and the centre too.", "Densities of states are of both spins, and are converged to about 5%, except beside narrow peaks and in dips. Those at the Fermi level are averaged over about 0.1 eV, so beside a steep edge they take in its tail.", "The rest of the states lies in shells that aren't named, such as most elements' outer s, or in no orbital, as between the atoms. Most metals' empty p shells aren't projected on, so their neighbours' counts and shares take in part of that weight.", "These states are calculated without spin–orbit coupling, which would split Au 5d and In 5p."], "values": {"filled_shells": {"Ag 4d": {"electrons_per_atom": 9.8, "centre_eV": -5.14, "lower_mark_eV": -6.2, "upper_mark_eV": -3.9}, "Au 5d": {"electrons_per_atom": 9.7, "centre_eV": -4.79, "lower_mark_eV": -6.2, "upper_mark_eV": -3.4}, "In 5s": {"electrons_per_atom": 1.3, "centre_eV": -5.9, "lower_mark_eV": -8.9, "upper_mark_eV": -1.0}, "In 5p": {"electrons_per_atom": 2.4, "centre_eV": -3.74, "lower_mark_eV": -7.3, "upper_mark_eV": -0.6}}, "states_at_the_fermi_level_per_eV_per_atom": 0.26, "mean_states_per_eV_per_atom_in_ranges_from_the_fermi_level": {"−1.5 to 0 eV": 0.3, "−0.3 to 0 eV": 0.28, "0 to 0.3 eV": 0.26, "0 to 1.5 eV": 0.27}, "shares_at_the_fermi_level_percent": {"In 5p": 44, "In 5s": 15, "Ag 4d": 7, "Au 5d": 6, "the rest": 27}, "states_at_the_fermi_level_per_eV_per_atom_of_its_element": {"Ag 4d": 0.044, "Au 5d": 0.073, "In 5s": 0.12, "In 5p": 0.35}}, "structure": {"cell": {"a": 5.183, "b": 5.138, "c": 7.586, "alpha": 76.43, "beta": 81.14, "gamma": 60.1}, "sites": [["Ag", "2i", 0.0109, 0.2052, 0.334], ["Ag", "2i", 0.3293, 0.3344, 0.9957], ["Au", "2i", 0.3272, 0.1256, 0.6694], ["In", "1a", 0, 0, 0], ["In", "2i", 0.3406, 0.5306, 0.3338]], "relaxed_in": "r²SCAN", "starting_structure": "a calculated one from the Alexandria database"}, "ground_state": {"method": "r²SCAN", "program": "our DFT code", "energy_above_hull_meV_per_atom": 74, "magnetic_order": "none"}, "notes_on_the_results": {"notes": ["Within 1.5 eV of the Fermi level the density of states, per eV and atom and averaged over about 0.1 eV, is highest (0.32) at the upper end of that range. Within 1.5 eV of the Fermi level it is lowest (0.25) at +1.10 eV."]}, "run_times": {"this_property": ["Our DFT code, r²SCAN single point with density of states (9 atoms, 320 k-points, 2,025-point k-mesh for the density of states): 66 s on 16 vCPUs (AMD EPYC)."]}}